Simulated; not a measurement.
{"formula": "TiRu6Si5", "space_group": "Cmmm", "property": "Bader charges", "method": {"name": "r²SCAN, with Bader's analysis of the density", "program": "our DFT code", "known_error": "In our tests on over 100 crystals, our DFT code's and VASP's mean charges of an element differed by 0.01 e in the median, and by about 0.3 e at most, in perchlorates, where our DFT code's match a calculation with all the electrons."}, "notes": ["Sites are numbered by element in the order of the structure's list, and are given only where an element's atoms differ by 0.05 e or more.", "A Bader charge is not an oxidation state: in a salt it's usually smaller, and in an alloy it also counts how the atoms share the space.", "Our own script averages the atoms' charges, and gives any maximum of the density on a bond between two like atoms of a non-metal or metalloid to those atoms.", "Electrons between the atoms, as in an electride, count as an atom's unless the density has a maximum there."], "structure": {"cell": {"a": 4.144, "b": 12.467, "c": 5.866}, "sites": [["Ti", "2a", 0, 0, 0], ["Ru", "4l", 0, 0.5, 0.2585], ["Ru", "8n", 0, 0.1696, 0.2535], ["Si", "2d", 0, 0, 0.5], ["Si", "4i", 0, 0.3359, 0], ["Si", "4j", 0, 0.3331, 0.5]], "relaxed_in": "r²SCAN", "starting_structure": "a calculated one from the Alexandria database"}, "values": {"mean_charges_e": {"Ti": 1.47, "Ru": -0.82, "Si": 0.69}, "charges_of_unlike_sites_e": {"Ru1": -0.87, "Ru2": -0.79, "Si1": 0.64, "Si2": 0.57, "Si3": 0.83}, "mean_basin_volumes_Å3": {"Ti": 8.3, "Ru": 15.5, "Si": 10.1}}, "ground_state": {"method": "r²SCAN", "program": "our DFT code", "energy_above_hull_meV_per_atom": 19, "magnetic_order": "none"}, "run_times": {"this_property": ["Our DFT code, r²SCAN single point with Bader charges (12 atoms, 560 k-points): 39 s on 4 vCPUs (AMD EPYC)."]}}